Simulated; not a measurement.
{"fragment": "Al(N(CH3)2)3", "formula": "AlC6H18N3", "covered_by": "N(CH3)2*, 7 in the cell, or 3.8 a nm²", "face": "θ-CuAl₂(001)", "about": "Part of a network of reactions for the thermal atomic layer deposition of CuAl2 on itself. The slab was cut from the crystal at rev-vdW-DF2's lattice (a = 6.044, c = 4.870 Å), and is 7.1 Å thick, with its lowest 55% of atoms held and Al outermost. In rev-vdW-DF2 it had the lowest surface energy of 29 endings of 9 low-index faces that aren't polar, each in its smallest cell, at chemical potentials midway between those of the film's equilibria with its two neighbouring solids. In rev-vdW-DF2's tests of this slab with Cl, CO and an adatom, a finer k-mesh than the energies' moved an energy of adsorption by up to 0.07 eV (5.8%), a wider cell (where the site was the same) by 0.02 eV (1.8%), and more held layers by 0.10 eV (8.0%), where the percentages are of those energies' mean size. The film is taken to be this form of the crystal, though it may grow in another, or be amorphous.", "method": "Plane-wave PAW DFT in our DFT code. rev-vdW-DF2 made the structures and vibrations, from starts that learned potentials proposed, and r²SCAN+rVV10, optB88-vdW and RPBE are single points on those structures. optB88-vdW is close kin to rev-vdW-DF2, so their agreement shows little. RPBE has no dispersion, so it binds large fragments too weakly, to the slab and to each other. A star marks what is adsorbed. Energies are electronic, with no zero-point energy unless they say so. PET-MAD ran with D3 dispersion. The slab is Al80Cu30, with its lowest 60 atoms held, in a cell of 1.83 nm² by 27.5 Å, with a dipole correction. Its k-mesh is 2×2 shifted for structures and 3×3 for energies, which are extrapolated from a Gaussian smearing of 0.2 eV. Each energy had a search for lower electronic states. rev-vdW-DF2's also tested for a magnet, and the other methods have spin only where it found one. In a bond or a structure the slab's atoms are marked (s) and the layer's (l), and z is from the slab's highest atom under the layer alone. Atoms count as bonded within 1.22 times the sum of their covalent radii plus 0.1 Å, and hollows of different stacking aren't told apart. Wavenumbers are with the slab held still, so by the reduced mass the stretch of a bond to one of its atoms is too low, by up to about half where that atom is much the lighter. The layer is held still too, so the stretch of a heavy atom's bond to one of its light atoms can be several times too low. The layer's copies are spectators, and whatever the equation names is added to them. Every structure has that same count, which stay whole on the slab but are arranged anew, and its energy is taken against the layer alone, as its own search arranged it, which needn't be the lowest way. What is added can squeeze the spectators into the rest of a small cell, which can cost more than on a wide face at this coverage. Only a metal atom that is added, bare or in a complex, may bond to spectators, and not if one of its ligands is their like. Any other bond to one counts as another species, and so as another step. Whether such a layer would form, or last at a process's temperature, isn't tested here.", "the_layer_alone_in_rev-vdW-DF2": {"copies_by_their_bonds": {"N to 2 Al": 5, "N to 1 Al": 2}}, "known_errors": ["Against 9 binding energies of H, O and small molecules on Ru, Rh and Ir, derived from measurements, the mean absolute error was 0.33 eV (29% of the mean size) in rev-vdW-DF2, 0.49 (43%) in r²SCAN+rVV10, 0.33 (29%) in optB88-vdW and 0.29 (25%) in RPBE. In rev-vdW-DF2, all of them were too strong. RPBE's error is mostly that of NH₃ and two alkanes, which it binds too weakly or not at all. In rev-vdW-DF2, 7 differences between them of over 0.2 eV (0.61 on average) were 25% off, and 100% had the right sign. So rev-vdW-DF2 missed our pass mark (0.2 eV and 25%, with differences under 50% off and 85% right in sign). Trends between faces are barely tested. No measured case had a halogen, a precursor or a large ligand, or was on Mo or a compound.", "In all 26 whole reactions that were checked against tabulated enthalpies (of metal halides, carbonyls and RuO₄), all four methods put the way from the gaseous precursor to the film too far uphill, by a mean 1.6 to 1.9 eV a molecule (47% to 57% of the mean size). Their spread doesn't show this error, and how it's shared among the steps is unknown.", "That check is of clean faces. Among spectators only two values were checked, water's binding among O on Ru and CO's barrier to burning among O on Rh (with 0.44 of a layer, against the measured 0.5), and the mean absolute error was 0.18 eV (20% of the mean size) in rev-vdW-DF2, 0.33 (37%) in r²SCAN+rVV10, 0.18 (21%) in optB88-vdW and 0.27 (30%) in RPBE. These are too few for a pass.", "A lower arrangement may exist. A fragment that is no step's reactant has seldom had such a start.", "Of 161 random states and tops on covered faces, a search twice as long from another seed found one lower by over 0.1 eV for 29 (18%), by 1.12 eV at most, and only a higher one for 25. It found one for 1 of the 2 that had none.", "In 14 random cases with no spin in the narrower cells, VASP's r²SCAN+rVV10 gave the saddles' heights over their two ends within 0.008 eV of this program's on average (1.0% of their mean size), and 0.04 eV at worst."], "search": "The learned potential PET-MAD relaxed 112 starts, and then 96 changes to the lowest. The starts brought the free molecule down onto the layer or into a hole in it, or took its poses from the clean face, so a lower form may lie behind a barrier. Some were set aside, as one of the slab's atoms left its site (3 starts). Another learned potential relaxed the lowest again. DFT relaxed 5 of the proposed structures.", "reaction": "Al(N(CH3)2)3(g) → Al(N(CH3)2)3*", "its_energy_eV": {"covered": {"rev-vdW-DF2": -0.79, "r²SCAN+rVV10": -0.74, "optB88-vdW": -1.16, "RPBE": 2.34, "range": "3.50 eV, 278% of their mean size (0.42 eV without RPBE)", "signs": "differ, but only by RPBE's"}, "clean": {"rev-vdW-DF2": -2.69, "r²SCAN+rVV10": -2.92, "optB88-vdW": -2.8, "RPBE": -1.07}}, "rise_from_the_clean_face_eV": {"rev-vdW-DF2": 1.89, "r²SCAN+rVV10": 2.18, "optB88-vdW": 1.64, "RPBE": 3.41, "range": "1.77 eV, 78% of their mean size (0.54 eV without RPBE)", "signs": "agree"}, "entrance": {"about": "A rough estimate of what it costs to get through the layer. PET-MAD pressed the molecule through the layer onto the slab and lifted it off in several ways, and DFT relaxed only the highest point of the lowest one or two, with the height of its centre held and springs that keep its bonds from stretching far, which can raise it. A point whose layer then moved by over 0.8 Å is passed over, so the easiest way in may be lower. It lay 5.2 Å from the slab. That is no saddle, it includes any rearranging of the layer, and the factor has no entropy. The layer moved by up to 0.6 Å in that relaxation, so a point further in may lie higher.", "above_the_free_molecule_eV": {"rev-vdW-DF2": 0.36, "r²SCAN+rVV10": 0.11, "optB88-vdW": 0.36, "RPBE": 1.19, "range": "1.08 eV, 214% of their mean size (0.25 eV without RPBE)", "signs": "agree"}, "°C": [200, 300, 400], "log10_Boltzmann_factor": {"rev-vdW-DF2": [-3.9, -3.2, -2.7], "r²SCAN+rVV10": [-1.2, -1.0, -0.8], "optB88-vdW": [-3.8, -3.2, -2.7], "RPBE": [-12.7, -10.5, -8.9], "range": [11.5, 9.5, 8.1], "range_without_RPBE": [2.7, 2.2, 1.9]}}, "in_rev-vdW-DF2": {"bonded": "Al to 3 Al; N to 1 Al (×2)", "bonded_on_the_clean_face": "Al to 3 Al; N to 1 Al (×2)", "bonds_to_the_slab_Å": {"Al1–Al(s)": [2.59, 3.12, 3.15], "N6–Al(s)": [2.03], "N15–Al(s)": [2.03]}, "own_bonds_Å": {"Al1–N6": 1.95, "C2–N6": 1.48, "N6–C7": 1.48, "Al1–N15": 1.95, "C11–N15": 1.47, "N15–C16": 1.48, "Al1–N24": 1.84, "C20–N24": 1.45, "N24–C25": 1.45}, "bader_charge_e": "not given, as its basins were doubtful", "work_function_eV": {"the_layer_alone": 2.83, "with_it": 3.08}, "to_the_nearest_spectators_Å": ["H10–H(l) 2.04", "H17–H(l) 2.07", "H4–H(l) 2.25"], "structure_Å": "Al1 0.00 0.00 2.00; C2 -2.89 -0.81 2.45; H3 -2.72 -0.90 3.54; H4 -3.92 -0.44 2.30; H5 -2.82 -1.80 1.99; N6 -1.93 0.13 1.82; C7 -2.26 1.49 2.30; H8 -1.52 2.22 1.94; H9 -2.28 1.53 3.40; H10 -3.25 1.79 1.92; C11 -0.22 -2.78 2.55; H12 -0.23 -2.38 3.58; H13 0.27 -3.76 2.57; H14 -1.25 -2.93 2.20; N15 0.48 -1.86 1.65; C16 1.91 -1.89 2.01; H17 2.38 -2.83 1.67; H18 2.46 -1.05 1.55; H19 2.03 -1.82 3.11; C20 1.83 0.82 4.06; H21 1.86 1.76 4.64; H22 2.35 0.05 4.68; H23 2.43 0.97 3.15; N24 0.48 0.43 3.72; C25 -0.32 0.28 4.91; H26 -1.34 -0.06 4.69; H27 0.12 -0.46 5.62; H28 -0.40 1.24 5.48; Al(s) 0.06 -2.13 -0.32; Al(s) -2.22 0.04 -0.19; Al(s) 0.86 0.94 -0.25; H(l) -4.88 2.86 2.53; H(l) 2.28 -4.78 2.35; H(l) -5.87 -1.56 2.32"}, "notes_on_the_results": {"doubts": ["Al(N(CH3)2)3*, with the layer, moves an atom of the slab by about 0.95 Å, so it doesn't simply lie on the face as that was cut."]}, "run_times": ["a search for a fragment's layers with the learned potential PET-MAD (245 atoms): 12,039 s on 16 vCPUs (Intel Xeon).", "anneals by molecular dynamics, and relaxations with a learned potential, and not DFT (173 atoms): 119 s on one shared H100.", "relaxations with a learned potential, and not DFT, 2 runs (173 to 201 atoms): 3 s each on one shared H100.", "rev-vdW-DF2 relaxation of a slab in our DFT code, 10 runs (173 to 201 atoms): 199 to 618 s each on 16 vCPUs (AMD EPYC, Intel Xeon).", "rev-vdW-DF2 single point on a slab in our DFT code, with a search for lower electronic states, 4 runs (173 atoms): 49 to 768 s each on 16 vCPUs (AMD EPYC, Intel Xeon).", "a search for a fragment's poses with the learned potential PET-MAD (138 atoms): 2,027 s on 16 vCPUs (AMD EPYC).", "a search for a fragment's poses among spectators with the learned potential PET-MAD (201 atoms): 4,624 s on 16 vCPUs (AMD EPYC).", "r²SCAN+rVV10 single point on a slab in our DFT code, with a search for lower electronic states, 2 runs (173 atoms): 319 to 631 s each on 16 vCPUs (AMD EPYC, Intel Xeon).", "optB88-vdW single point on a slab in our DFT code, with a search for lower electronic states, 2 runs (173 atoms): 85 to 140 s each on 16 vCPUs (AMD EPYC, Intel Xeon).", "RPBE single point on a slab in our DFT code, with a search for lower electronic states, 2 runs (173 atoms): 85 to 95 s each on 16 vCPUs (AMD EPYC).", "rev-vdW-DF2 single point on a slab in our DFT code, with a search for lower electronic states, 4 runs (173 to 201 atoms): 229 to 275 s each on 32 vCPUs (AMD EPYC, Intel Xeon).", "rev-vdW-DF2 force constants of an adsorbate by finite differences in our DFT code, 5 runs (201 atoms): 1,034 to 2,176 s each on 16 vCPUs (AMD EPYC, Intel Xeon).", "r²SCAN+rVV10 single point on a slab in our DFT code, with a search for lower electronic states, 2 runs (201 atoms): 180 to 215 s each on 32 vCPUs (AMD EPYC).", "optB88-vdW single point on a slab in our DFT code, with a search for lower electronic states, 2 runs (201 atoms): 87 to 128 s each on 32 vCPUs (Intel Xeon).", "RPBE single point on a slab in our DFT code, with a search for lower electronic states, 2 runs (201 atoms): 61 to 70 s each on 32 vCPUs (AMD EPYC, Intel Xeon).", "rev-vdW-DF2 relaxation with a molecule's height held in our DFT code, with the learned potential PET-MAD choosing the steps, 2 runs (201 atoms): 229 to 765 s each on 16 vCPUs (AMD EPYC, Intel Xeon).", "a run of our DFT code that needed more memory (173 atoms): 276 s on 16 vCPUs (AMD EPYC)."]}